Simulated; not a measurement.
{"series": "Ions by the loss of NMe2 from ZrClₙ(NMe2)2, in the gas", "what_changes": "the number of Cl ligands, n", "about": "These values are gathered from the members' own records, and the series may have further members that aren't given here. A pair of members is compared in the methods that have both. The methods disagree on it if two put it in opposite orders, each by more than any stated margin, and it's otherwise too close to tell if one is within that margin. Signs are counted likewise. A percentage is null where the mean size is within the margin. Agreement between methods doesn't show that they're right.", "quantities": [{"quantity": "the threshold at 0 K of dissociative attachment, with the electron on what is lost, in eV", "methods_and_checks": ["A threshold is the least energy that an electron has to bring for the parts at rest, with no barrier or resonance calculated, and a negative one means that the step gives out energy. Single points in PySCF, in a triple-zeta basis with diffuse functions (quadruple zeta for CCSD(T)), on ωB97X-D3(BJ) structures, with a shared spin–orbit shift and, unless the value is vertical, zero-point energy. A member may never have been made. Each ion has the lowest form that any start reached. Other isomers weren't searched for, and may lie lower. Thresholds of attachment aren't checked against measurements."], "members": [{"member": "e⁻ + Zr(NMe2)2 → Zr(NMe2) + NMe2⁻", "note": "The methods disagree on the spin of Zr(NMe2)2: the triplet is lower in r²SCAN-D4, by up to 0.03 eV. The relaxed Zr(NMe2)2 is taken as the singlet in every method. The methods disagree on the spin of Zr(NMe2): the quartet is lower in r²SCAN-D4, by up to 0.06 eV. The relaxed Zr(NMe2) is taken as the doublet in every method. Its own record has more doubts.", "ωB97M-V": 3.29, "PBE0-D3(BJ)": 3.47, "r²SCAN-D4": 3.43, "B2GP-PLYP-D3(BJ)": 3.4, "CCSD(T)": 3.33}, {"member": "e⁻ + ZrCl(NMe2)2 → ZrCl(NMe2) + NMe2⁻", "note": "The methods disagree on the spin of ZrCl(NMe2): the singlet is lower in ωB97M-V, by up to 0.02 eV. The relaxed ZrCl(NMe2) is taken as the triplet in every method.", "ωB97M-V": 3.57, "PBE0-D3(BJ)": 3.51, "r²SCAN-D4": 3.42, "B2GP-PLYP-D3(BJ)": 3.68}, {"member": "e⁻ + ZrCl2(NMe2)2 → ZrCl2(NMe2) + NMe2⁻", "ωB97M-V": 3.31, "PBE0-D3(BJ)": 3.28, "r²SCAN-D4": 3.2, "B2GP-PLYP-D3(BJ)": 3.46}], "agreement": {"margin": 0.05, "all methods": {"on_each_member's_sign": {"agree": 3, "disagree": 0}, "on_each_pair's_order": {"agree": 1, "disagree": 1, "too_close_to_tell": 1}}, "PBE0-D3(BJ) against ωB97M-V": {"on_each_member's_sign": {"agree": 3, "disagree": 0}, "on_each_pair's_order": {"agree": 1, "disagree": 0, "too_close_to_tell": 2}, "mean_difference": 0.03, "mean_absolute_difference_as_percent_of_the_mean_size": 2.7, "mean_absolute_difference_in_changes_between_members_as_percent_of_their_mean_size": 85.7}, "r²SCAN-D4 against ωB97M-V": {"on_each_member's_sign": {"agree": 3, "disagree": 0}, "on_each_pair's_order": {"agree": 1, "disagree": 0, "too_close_to_tell": 2}, "mean_difference": -0.04, "mean_absolute_difference_as_percent_of_the_mean_size": 3.9, "mean_absolute_difference_in_changes_between_members_as_percent_of_their_mean_size": 103.6}, "B2GP-PLYP-D3(BJ) against ωB97M-V": {"on_each_member's_sign": {"agree": 3, "disagree": 0}, "on_each_pair's_order": {"agree": 2, "disagree": 0, "too_close_to_tell": 1}, "mean_difference": 0.123, "mean_absolute_difference_as_percent_of_the_mean_size": 3.6, "mean_absolute_difference_in_changes_between_members_as_percent_of_their_mean_size": 14.3}}}, {"quantity": "the threshold at 0 K of dissociative ionisation, in eV", "methods_and_checks": ["A threshold is the least energy that an electron has to bring for the parts at rest, with no barrier or resonance calculated, and a negative one means that the step gives out energy. Single points in PySCF, in a triple-zeta basis with diffuse functions (quadruple zeta for CCSD(T)), on ωB97X-D3(BJ) structures, with a shared spin–orbit shift and, unless the value is vertical, zero-point energy. A member may never have been made. Each ion has the lowest form that any start reached. Other isomers weren't searched for, and may lie lower. The check that follows covers only the members that are marked as within it. On 16 measured thresholds of dissociative ionisation (of halomethanes, three hydrides and three carbonyls), ωB97M-V is off by a mean of 0.25 eV (2.1%), which passes the limit of 3% that was set beforehand, as do its trends."], "members": [{"member": "e⁻ + Zr(NMe2)2 → Zr(NMe2)⁺ (rearranged) + NMe2 + 2 e⁻", "note": "Zr(NMe2)⁺ has 1 new Zr–C contact at a bonding distance (2.59 Å) and 1 new Zr–H contact at a bonding distance (2.32 Å). So this value isn't comparable with an intact ion's. The methods disagree on the spin of Zr(NMe2)2: the triplet is lower in r²SCAN-D4, by up to 0.03 eV. The relaxed Zr(NMe2)2 is taken as the singlet in every method. In ωB97M-V, Zr(NMe2)2 is a mixture of spins (⟨S²⟩ is 0.52, against 0.00 for a pure singlet), and no energy is corrected for that.", "ωB97M-V": 9.49, "PBE0-D3(BJ)": 9.36, "r²SCAN-D4": 9.32, "B2GP-PLYP-D3(BJ)": 9.52, "CCSD(T)": 9.71}, {"member": "e⁻ + ZrCl(NMe2)2 → ZrCl(NMe2)⁺ + NMe2 + 2 e⁻", "ωB97M-V": 10.16, "PBE0-D3(BJ)": 10.09, "r²SCAN-D4": 9.98, "B2GP-PLYP-D3(BJ)": 10.26}, {"member": "e⁻ + ZrCl2(NMe2)2 → ZrCl2(NMe2)⁺ + NMe2 + 2 e⁻", "ωB97M-V": 10.6, "PBE0-D3(BJ)": 10.46, "r²SCAN-D4": 10.37, "B2GP-PLYP-D3(BJ)": 10.67}], "agreement": {"margin": 0.05, "all methods": {"on_each_member's_sign": {"agree": 3, "disagree": 0}, "on_each_pair's_order": {"agree": 3, "disagree": 0}}, "PBE0-D3(BJ) against ωB97M-V": {"on_each_member's_sign": {"agree": 3, "disagree": 0}, "on_each_pair's_order": {"agree": 3, "disagree": 0}, "mean_difference": -0.113, "mean_absolute_difference_as_percent_of_the_mean_size": 1.1, "mean_absolute_difference_in_changes_between_members_as_percent_of_their_mean_size": 6.3}, "r²SCAN-D4 against ωB97M-V": {"on_each_member's_sign": {"agree": 3, "disagree": 0}, "on_each_pair's_order": {"agree": 3, "disagree": 0}, "mean_difference": -0.193, "mean_absolute_difference_as_percent_of_the_mean_size": 1.9, "mean_absolute_difference_in_changes_between_members_as_percent_of_their_mean_size": 5.4}, "B2GP-PLYP-D3(BJ) against ωB97M-V": {"on_each_member's_sign": {"agree": 3, "disagree": 0}, "on_each_pair's_order": {"agree": 3, "disagree": 0}, "mean_difference": 0.0667, "mean_absolute_difference_as_percent_of_the_mean_size": 0.7, "mean_absolute_difference_in_changes_between_members_as_percent_of_their_mean_size": 6.3}}}, {"quantity": "the threshold at 0 K of dissociative attachment, with the electron on what remains, in eV", "methods_and_checks": ["A threshold is the least energy that an electron has to bring for the parts at rest, with no barrier or resonance calculated, and a negative one means that the step gives out energy. Single points in PySCF, in a triple-zeta basis with diffuse functions (quadruple zeta for CCSD(T)), on ωB97X-D3(BJ) structures, with a shared spin–orbit shift and, unless the value is vertical, zero-point energy. A member may never have been made. Each ion has the lowest form that any start reached. Other isomers weren't searched for, and may lie lower. Thresholds of attachment aren't checked against measurements."], "members": [{"member": "e⁻ + Zr(NMe2)2 → Zr(NMe2)⁻ + NMe2", "note": "The methods disagree on the spin of Zr(NMe2)2: the triplet is lower in r²SCAN-D4, by up to 0.03 eV. The relaxed Zr(NMe2)2 is taken as the singlet in every method. In ωB97M-V, Zr(NMe2)2 is a mixture of spins (⟨S²⟩ is 0.52, against 0.00 for a pure singlet), and no energy is corrected for that. Its own record has more doubts.", "ωB97M-V": 3.33, "PBE0-D3(BJ)": 3.3, "r²SCAN-D4": 3.25, "B2GP-PLYP-D3(BJ)": 3.53, "CCSD(T)": 3.42}, {"member": "e⁻ + ZrCl(NMe2)2 → ZrCl(NMe2)⁻ + NMe2", "ωB97M-V": 3.11, "PBE0-D3(BJ)": 3.2, "r²SCAN-D4": 3.12, "B2GP-PLYP-D3(BJ)": 3.3}, {"member": "e⁻ + ZrCl2(NMe2)2 → ZrCl2(NMe2)⁻ + NMe2", "ωB97M-V": 2.95, "PBE0-D3(BJ)": 3.02, "r²SCAN-D4": 2.98, "B2GP-PLYP-D3(BJ)": 3.13}], "agreement": {"margin": 0.05, "all methods": {"on_each_member's_sign": {"agree": 3, "disagree": 0}, "on_each_pair's_order": {"agree": 3, "disagree": 0}}, "PBE0-D3(BJ) against ωB97M-V": {"on_each_member's_sign": {"agree": 3, "disagree": 0}, "on_each_pair's_order": {"agree": 3, "disagree": 0}, "mean_difference": 0.0433, "mean_absolute_difference_as_percent_of_the_mean_size": 2.0, "mean_absolute_difference_in_changes_between_members_as_percent_of_their_mean_size": 31.6}, "r²SCAN-D4 against ωB97M-V": {"on_each_member's_sign": {"agree": 3, "disagree": 0}, "on_each_pair's_order": {"agree": 3, "disagree": 0}, "mean_difference": -0.0133, "mean_absolute_difference_as_percent_of_the_mean_size": 1.3, "mean_absolute_difference_in_changes_between_members_as_percent_of_their_mean_size": 28.9}, "B2GP-PLYP-D3(BJ) against ωB97M-V": {"on_each_member's_sign": {"agree": 3, "disagree": 0}, "on_each_pair's_order": {"agree": 3, "disagree": 0}, "mean_difference": 0.19, "mean_absolute_difference_as_percent_of_the_mean_size": 6.1, "mean_absolute_difference_in_changes_between_members_as_percent_of_their_mean_size": 5.3}}}]}